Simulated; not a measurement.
{"formula": "TiN", "space_group": "Fm-3m", "property": "a calculation that gave no result", "of": {"calculation": "a search for hops corrected by DFT", "settings": {"ion": "N", "by": "interstitial", "directions": 1}}, "method": {"name": "a search for hops corrected by DFT, for the crystal as relaxed in r²SCAN", "program": "UPET 0.3.1, and the DFT code"}, "structure": {"cell": {"a": 4.232}, "sites": [["Ti", "4a", 0, 0, 0], ["N", "4b", 0.5, 0.5, 0.5]], "relaxed_in": "r²SCAN", "starting_structure": "a measured one from the Crystallography Open Database"}, "ground_state": {"method": "r²SCAN", "program": "dft", "energy_above_hull_meV_per_atom": 0, "magnetic_order": "none"}, "notes_on_the_results": {"notes": ["No barrier is given for interstitial N, since DFT didn't settle the saddle in 10 steps from the learned potential's structure. The search ran in the learned potential PET-MAD, in a supercell of 54 atoms that repeats every 9.0 Å, with the crystal's lattice held. The interstitial is neutral, since the crystal is a metal. As the potential relaxes it in this supercell, without DFT, the interstitial can rest in several forms. Form A is at (0.39, 0.39, 0.50), with 4 Ti at 1.92 to 2.11 Å and 1 N at 1.34 Å. Form B, which is 1.29 eV higher, is at (0.25, 0.25, 0.25), with 4 Ti at 1.88 Å and 4 N at 2.15 Å. In r²SCAN, form A is the lowest, and form B is 0.59 eV higher. Energies are counted from the interstitial's lowest form, and the potential's values, in the same supercell, are in brackets. Those, and the lengths of the hops, come from structures that the potential relaxed and DFT didn't. The interstitial's hop calculated in r²SCAN is one from form A to form B, of 1.83 Å along ⟨111⟩, with its saddle at 2.77 eV (1.29). DFT's steps broke off before they had settled the saddle at 2.77 eV, so that energy is only the last step's, and is no result. The potential's own energies, on structures that it relaxed and DFT didn't, give 1.29 eV in this supercell. Taken as they stand, DFT's give a path in all three directions at 2.77 eV. That figure comes from a run that broke down, so it is no result. In the supercell the potential has 1.29 eV for the saddle that limits its own easiest path, and on the same structures, with no atom moved, a second potential, PET-OMat, has 0.81 eV."]}, "run_times": {"this_calculation": ["The learned potential PET-MAD, relaxations and nudged elastic bands for an interstitial's hops (55 atoms, at least 2 paths, minima and saddles relaxed again with 325 atoms): 54 min on 16 vCPUs (AMD EPYC).", "The learned potential PET-MAD, finite-difference Hessian to precondition DFT's steps, 3 runs (55 atoms): 52 to 66 s each on 4 vCPUs (AMD EPYC), summing to 3.0 min.", "r²SCAN single point, 15 runs (55 atoms, 5×5×5 k-mesh): 36 s to 5.5 min each on 16 vCPUs, summing to 35 min.", "Together these used 24 vCPU-hours."]}}